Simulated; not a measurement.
{"formula": "RbCuVTe3", "space_group": "P2_1/m", "property": "Bader charges", "method": {"name": "r²SCAN+rVV10, with Bader's analysis of the density", "program": "our DFT code", "known_error": "In our tests on over 100 crystals, our DFT code's and VASP's mean charges of an element differed by 0.01 e in the median, and by about 0.3 e at most, in perchlorates, where our DFT code's match a calculation with all the electrons."}, "notes": ["Sites are numbered by element in the order of the structure's list, and are given only where an element's atoms differ by 0.05 e or more.", "A Bader charge is not an oxidation state: in a salt it's usually smaller, and in an alloy it also counts how the atoms share the space.", "Our own script averages the atoms' charges, and gives any maximum of the density on a bond between two like atoms of a non-metal or metalloid to those atoms.", "The values leave out spin–orbit coupling.", "The remaining notes are on the crystal's structure and ground state.", "r²SCAN+rVV10 can choose the wrong magnetic order, or give one to a crystal that really has none."], "caution": "The crystal's structure or ground state is in some doubt; see the notes after the results.", "values": {"mean_charges_e": {"Rb": 0.78, "Cu": 0.18, "V": 1.2, "Te": -0.72}, "charges_of_unlike_sites_e": {"Te1": -0.79, "Te2": -0.6, "Te3": -0.77}, "mean_basin_volumes_Å3": {"Rb": 29.0, "Cu": 14.4, "V": 11.8, "Te": 39.2}}, "structure": {"cell": {"a": 9.45, "b": 3.973, "c": 10.46, "beta": 117.58}, "sites": [["Rb", "2e", 0.018, 0.25, 0.2585], ["Cu", "2e", 0.5183, 0.25, 0.5982], ["V", "2e", 0.4691, 0.25, 0.1642], ["Te", "2e", 0.3375, 0.25, 0.8647], ["Te", "2e", 0.6766, 0.25, 0.4477], ["Te", "2e", 0.7403, 0.25, 0.8563]], "relaxed_in": "r²SCAN+rVV10", "starting_structure": "a calculated one from the Alexandria database"}, "ground_state": {"method": "r²SCAN+rVV10", "program": "our DFT code", "energy_above_hull_meV_per_atom": 16, "magnetic_order": "antiferromagnetic"}, "notes_on_the_results": {"notes": ["The remaining notes are on the crystal's structure and ground state.", "A non-collinear magnetic order, of which none was calculated, is likely to be lower.", "In its magnetic order, a distortion strains the crystal by up to 0.3% and shifts atoms by up to 0.05 Å, which is averaged out in the structure that is given.", "The ground state's band edges weren't searched for again with spin–orbit coupling, so its gap with that may be too wide.", "Calculated moments can open a gap as narrow as this crystal's in one that is really a metal, as r²SCAN's do in TaSe₂, though a real gap may also be wider."]}, "run_times": {"this_property": ["Our DFT code, r²SCAN+rVV10 single point with Bader charges (48 atoms, 96 k-points, spin-polarised): 24 min on 32 vCPUs (Intel Xeon)."]}}